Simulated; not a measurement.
{"formula": "MgMoO4", "space_group": "P2/c", "property": "the electronic and static permittivities, Born charges and optical vibrations at Γ", "method": {"name": "the dielectric response, starting from the crystal as relaxed in revPBE+D3", "program": "our DFT code", "run_in": "revPBE+D3", "as_run": ["Our DFT code calculated the response to a field and the vibrations at Γ by perturbation theory in revPBE+D3, for the relaxed crystal. The k-mesh may be coarse for the vibrations. It wasn't refined further, since a small error in their forces would change the static permittivity by under 4%."], "by_quantity": ["birefringence: revPBE+D3, of the electrons alone, at long wavelengths; in size", "refractive index: revPBE+D3, of the electrons alone, at long wavelengths"], "in_general": "Perturbation theory gives the electronic permittivity and, except in most magnets, the Born charges. Where it can't take the ground state's functional, another stands in. Harmonic vibrations give the ions' part. Against measurements, r²SCAN's electronic permittivity was typically 5% off (HSE06's 2%), at worst 31% high or 66% low, and the top frequency 3%. Across 120 crystals, r²SCAN's static permittivity was typically 4% off below 20, and 21% above. Our DFT code gives the electrons' response and force constants. A repeat uses VASP. Our own scripts take slopes where runs give only forces or Berry phases, impose symmetry and sum rules, find the modes, and apply Gonze and Lee's formulas.", "caveats": ["This is the dense wolframite form. The usual form is in C2/m, and is calculated apart."]}, "notes": ["Our DFT code calculated the response to a field and the vibrations at Γ by perturbation theory in revPBE+D3, for the relaxed crystal. The k-mesh may be coarse for the vibrations. It wasn't refined further, since a small error in their forces would change the static permittivity by under 4%."], "structure": {"cell": {"a": 4.701, "b": 5.724, "c": 4.902, "beta": 90}, "sites": [["Mg", "2e", 0, 0.1788, 0.25], ["Mo", "2f", 0.5, 0.6893, 0.25], ["O", "4g", 0.2443, 0.1208, 0.5973], ["O", "4g", 0.2819, 0.3941, 0.0584]], "relaxed_in": "revPBE+D3", "starting_structure": "a calculated one from the Materials Cloud three-dimensional crystals database, as copied in the data set Massive Atomic Diversity"}, "values": {"electronic_permittivity": 4.77, "static_permittivity": 15.2, "refractive_index": 2.185, "birefringence": 0.281, "lowest_optical_vibration_at_Γ_in_cm⁻¹": 107, "highest_vibration_at_Γ_without_the_longitudinal_shift_in_cm⁻¹": 883, "highest_vibration_at_Γ_with_the_longitudinal_shift_in_cm⁻¹": 899}, "notes_on_the_results": {"notes": ["Electronic permittivity ε∞, with the ions held: 4.56 along b, and from 4.26 to 5.50 in the plane of a and c, with a mean of 4.77. Well below the gap and above the vibrations, the mean gives a refractive index of 2.185, and the birefringence is 0.281.", "Born charges in e, as means over directions: Mg +2.73 (principal values +2.43, +2.51 and +3.27), Mo +5.48 (principal values +4.10, +5.20 and +7.13), O1 −1.97 (principal values −3.74, −1.22 and −0.95), O2 −2.13 (principal values −3.74, −1.76 and −0.90).", "Static permittivity, with the ions free and the cell held: 11.8 along b, and from 13.1 to 20.7 in the plane of a and c, with a mean of 15.2. Of the 10.4 that the ions add to the mean, 3.03 comes from the vibration at 234 cm⁻¹ (kinetic energy 77% O and 19% Mo), 1.26 from that at 571 cm⁻¹ (82% O and 18% Mo) and 1.09 from that at 170 cm⁻¹ (75% O and 22% Mg). The polar vibrations' mean frequency, weighted by what each adds and taken over inverse squares, is 272 cm⁻¹.", "Optical vibrations at Γ, without the longitudinal shift, run from 107 to 883 cm⁻¹, and number 33. The lowest one's kinetic energy is 78% Mo and 16% O, and the highest one's 92% O. With the field that a long polar wave brings, the highest frequency in any direction is 899 cm⁻¹, and that vibration's kinetic energy is 79% O and 19% Mo."]}, "run_times": {"this_calculation": ["Our DFT code, revPBE+D3 DFPT Γ-point phonons, permittivity and Born charges with their ground state (12 atoms, 108 k-points, further k-points of its own for the field's response): 13 s on 16 vCPUs (AMD EPYC)."]}}